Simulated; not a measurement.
{"formula": "BaSi7N10", "space_group": "Pc", "property": "Seebeck coefficient against doping and temperature", "of": {"carriers": "electrons"}, "method": {"name": "Boltzmann equation at a constant relaxation time, on HSE06's bands with spin–orbit coupling, as our own script fitted them to its levels and r²SCAN's", "program": "The DFT code and BoltzTraP2 26.3.1"}, "notes": ["BoltzTraP2 interpolated the bands from 190 k-points that symmetry leaves distinct, and misses further points near the edges by about 1 meV.", "Each mass is that of one parabolic band with as many electrons and the same conductivity or Seebeck coefficient.", "The values without an axis are for grains of all orientations side by side. In so low a symmetry the axes are the conductivity's principal ones, which are found anew at each doping and temperature.", "While one sign of carrier conducts, the coefficient depends on how the relaxation time changes with energy, and not on its length. The second set of values has scattering in proportion to the density of states, which in doped crystals missed measurements by more, nearly always falling short, and sometimes had the wrong sign.", "The highest power factor is sought among the dopings of 10¹⁷ to 10²¹ per cm³ that give the coefficient the carriers' own sign, and leave the Fermi level within 0.5 eV of the gap.", "Doping only moves the Fermi level in the static crystal's bands, which is crude at 10²¹ per cm³. Phonon drag and polarons are left out, and whether the crystal can be so doped or so heated isn't calculated.", "The remaining notes are on the crystal's structure and ground state.", "The gap in r²SCAN is typically 20 to 30% too narrow, by our tests."], "caution": "Some of these results are doubtful; see the notes after them.", "values": {"net_doping_per_cm3": [1e+18, 1e+19, 1e+20, 1e+21], "seebeck_coefficient_microvolt_per_K": {"300 K": [-473, -278, -107, -20], "600 K": [-558, -360, -172, -42], "900 K": [-606, -408, -215, -67]}, "seebeck_coefficient_with_scattering_by_density_of_states_microvolt_per_K": {"300 K": [-426, -234, -77, 8], "600 K": [-512, -316, -132, 13], "900 K": [-557, -359, -167, 2]}, "seebeck_coefficient_by_axis_microvolt_per_K": {"best conducting": {"300 K": [-471, -276, -104, -13], "600 K": [-554, -356, -168, -28], "900 K": [-600, -402, -208, -48]}, "second": {"300 K": [-471, -276, -105, -21], "600 K": [-556, -359, -171, -44], "900 K": [-606, -409, -216, -70]}, "third": {"300 K": [-484, -289, -119, -34], "600 K": [-573, -376, -185, -69], "900 K": [-624, -426, -233, -98]}}, "conductivity_over_relaxation_time_1e18_per_ohm_m_s": {"300 K": [0.037, 0.37, 3.7, 24], "600 K": [0.036, 0.36, 3.5, 23], "900 K": [0.033, 0.33, 3.2, 21]}, "conductivity_over_relaxation_time_by_axis_1e18_per_ohm_m_s": {"best conducting": {"300 K": [0.053, 0.53, 5.1, 30], "600 K": [0.05, 0.5, 4.8, 28], "900 K": [0.045, 0.45, 4.3, 25]}, "second": {"300 K": [0.044, 0.44, 4.3, 29], "600 K": [0.042, 0.42, 4.0, 27], "900 K": [0.038, 0.38, 3.7, 25]}, "third": {"300 K": [0.015, 0.15, 1.6, 12], "600 K": [0.016, 0.16, 1.6, 13], "900 K": [0.015, 0.15, 1.5, 12]}}, "fermi_level_above_the_conduction_band_bottom_eV": {"300 K": [-0.08, -0.01, 0.08, 0.38], "600 K": [-0.21, -0.09, 0.06, 0.37], "900 K": [-0.36, -0.18, 0.02, 0.33]}, "conductivity_mass_in_electron_masses": {"300 K": [0.75, 0.75, 0.77, 1.2], "600 K": [0.79, 0.79, 0.81, 1.2], "900 K": [0.86, 0.86, 0.89, 1.4]}, "seebeck_mass_in_electron_masses": {"300 K": [0.85, 0.85, 0.84, 0.66], "600 K": [0.82, 0.82, 0.81, 0.71], "900 K": [0.8, 0.8, 0.79, 0.76]}, "highest_power_factor_over_relaxation_time_1e10_W_per_m_K2_s": {"300 K": 4.3, "600 K": 10, "900 K": 16}, "doping_at_that_power_factor_per_cm3": {"300 K": 6e+19, "600 K": 1e+20, "900 K": 2e+20}, "seebeck_coefficient_at_that_power_factor_microvolt_per_K": {"300 K": -139, "600 K": -155, "900 K": -165}, "gap_of_these_bands_eV": 5.28}, "structure": {"cell": {"a": 6.873, "b": 6.718, "c": 9.626, "beta": 106.22}, "sites": [["Ba", "2a", 0.0003, 0.0947, 0.0009], ["Si", "2a", 0.1103, 0.3759, 0.3648], ["Si", "2a", 0.2932, 0.3655, 0.6798], ["Si", "2a", 0.4202, 0.0269, 0.3442], ["Si", "2a", 0.476, 0.3713, 0.9851], ["Si", "2a", 0.603, 0.0276, 0.6563], ["Si", "2a", 0.6635, 0.3814, 0.2888], ["Si", "2a", 0.8508, 0.3939, 0.5996], ["N", "2a", 0.0718, 0.3885, 0.5407], ["N", "2a", 0.2154, 0.159, 0.3417], ["N", "2a", 0.2559, 0.4156, 0.8487], ["N", "2a", 0.3913, 0.1324, 0.6963], ["N", "2a", 0.4616, 0.4629, 0.1487], ["N", "2a", 0.5137, 0.1171, 0.0003], ["N", "2a", 0.6379, 0.1307, 0.307], ["N", "2a", 0.6744, 0.4996, 0.9486], ["N", "2a", 0.8009, 0.1678, 0.6546], ["N", "2a", 0.881, 0.4223, 0.2352]], "relaxed_in": "r²SCAN", "starting_structure": "a calculated one from the Materials Project"}, "ground_state": {"method": "r²SCAN", "program": "dft", "energy_above_hull_meV_per_atom": 0, "magnetic_order": "none"}, "notes_on_the_results": {"notes": ["The bands are r²SCAN's, corrected by a fit to HSE06's own levels at 36 k-points. Near the edges the fit misses a point that is left out of it by about 1 meV, on average.", "The bands have a gap of 5.28 eV, against a gap of 4.49 eV in r²SCAN with spin–orbit coupling.", "Within 0.3 eV of their bottom, the conduction bands have minima at Γ (one valley)."], "on_the_method": {"known_error": "In our only tests with gaps over 1 eV in r²SCAN, on three oxides and TiCoSb, whose gaps reach 2.2 eV, it fell short of all 14 measured coefficients, typically by a third."}}, "run_times": {"this_property": ["r²SCAN+SOC single point with band energies, 6 runs (36 atoms, 24 k-points): from 39 s (bands at 6 k-points) to 2.7 min (bands at 74 k-points) on 16 vCPUs (AMD EPYC), summing to 9.5 min.", "Gaussian-process model of a hybrid's correction to the bands, 3 runs: 1 to 2 s each on 4 vCPUs (AMD EPYC), summing to 5 s.", "HSE06+SOC single point with band energies, 4 runs (36 atoms, 12 k-points, light settings): from 4.2 min (bands at 6 k-points) to 7.6 min (bands at 9 k-points) on 32 vCPUs, summing to 23 min.", "BoltzTraP2, band interpolation and Boltzmann transport (36 atoms, 34 bands, 190 irreducible k-points): 8 s on 4 vCPUs (AMD EPYC).", "BoltzTraP2, band interpolation and search for valleys (36 atoms, 34 bands, 190 irreducible k-points): 3 s on 4 vCPUs (AMD EPYC).", "Together these used 15 vCPU-hours."]}}